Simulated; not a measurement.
{"formula": "InBr2Cl", "space_group": "Cm", "property": "band gap", "method": {"name": "HSE06, without phonons or spin–orbit coupling, but for the values that name the coupling", "program": "dft", "known_error": "In our tests on 31 oxides and halides of Zn, Cd, Ga, In, Ge, Sn or Sb, HSE06's gap was nearly always narrower than the measured one, by 0.55 eV on average."}, "notes": ["The change that spin–orbit coupling makes to the gap is from HSE06 made self-consistent with it.", "Coordinates of k are in the reciprocal axes of the conventional cell."], "values": {"band_gap_eV": 3.9, "gap_type": "direct", "valence_top_at": "Γ", "conduction_bottom_at": "Γ", "least_direct_gap_eV": 3.9, "band_gap_with_spin_orbit_eV": 3.75, "least_direct_gap_with_spin_orbit_eV": 3.75}, "structure": {"cell": {"a": 6.583, "b": 11.584, "c": 6.551, "beta": 109.05}, "sites": [["In", "4b", 0, 0.1668, 0], ["Br", "2a", 0.23, 0, 0.255], ["Br", "2a", 0.7609, 0, 0.7503], ["Br", "4b", 0.2525, 0.1705, 0.7513], ["Cl", "4b", 0.2577, 0.3175, 0.2326]], "relaxed_in": "r²SCAN+rVV10", "starting_structure": "a calculated one from the Alexandria database"}, "ground_state": {"method": "r²SCAN+rVV10", "program": "dft", "energy_above_hull_meV_per_atom": 3, "band_gap_eV": 3.25, "magnetic_order": "none"}, "notes_on_the_results": {"notes": ["The valence bands are as high at the zone-boundary point k = (0, 0, 0.5), to within 0.01 eV."]}, "run_times": {"this_property": ["HSE06 single point with band energies (8 atoms, 3×3×3 k-mesh, bands at 8 k-points): 16 s on 16 vCPUs (Intel Xeon).", "r²SCAN+SOC single point with band energies (8 atoms, 3×3×3 k-mesh, with a search for the band edges over many further k-points): 8 s on 16 vCPUs (Intel Xeon).", "HSE06+SOC single point with band energies (8 atoms, 3×3×3 k-mesh, bands at 1 k-point): 56 s on 16 vCPUs (Intel Xeon).", "r²SCAN single point, 2 runs (8 atoms): 13 s (36 k-points) and 50 s (192 k-points) on 4 vCPUs (Intel Xeon).", "r²SCAN single point with band energies, 2 runs (8 atoms, 36 k-points): 24 s (bands at 22 k-points) and 27 s (bands at 97 k-points) on 4 vCPUs (Intel Xeon).", "Together these used 29 vCPU-minutes."]}}